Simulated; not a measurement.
{"formula": "PtCu3", "space_group": "Pm-3m", "property": "relaxed structure and ground state", "method": {"name": "BEEF-vdW", "program": "VASP 6.6.1", "in_general": "The crystal is relaxed with density functional theory in VASP, a plane-wave PAW code, using BEEF-vdW, a nonlocal van der Waals functional that was trained on molecules, solids and surfaces, with spin. DFT starts from a learned potential's guess (PET-MAD or PET-OMat) where that lies near the starting structure, and from the starting structure too where the guess goes far. A few collinear magnetic orders are tried wherever a moment survives, and the relaxation keeps the starting symmetry unless such an order lowers it. All this is at 0 K, for perfectly ordered crystals, without zero-point energy, spin–orbit coupling or a Hubbard U. VASP gives the energies, forces and stresses, and our own optimiser moves the atoms and the cell, with the stress corrected for the finite cutoff."}, "structure": {"cell": {"a": 3.761}, "sites": [["Pt", "1a", 0, 0, 0], ["Cu", "3c", 0, 0.5, 0.5]], "relaxed_in": "BEEF-vdW", "starting_structure": "a calculated one from the Materials Project", "before_relaxation": {"space_group": "Pm-3m", "cell": {"a": 3.683}, "sites": [["Pt", "1a", 0, 0, 0], ["Cu", "3c", 0, 0.5, 0.5]]}}, "values": {"volume_Å3_per_atom": 13.3, "density_g_per_cm3": 12.04, "formation_energy_eV_per_atom": -0.135, "band_gap_eV": 0.0, "magnetic_order": "none"}, "notes_on_the_results": {"notes": ["Relaxed PtCu₃: space group Pm-3m, 4 atoms in the primitive cell, 13.30 Å³ per atom, 12.04 g/cm³", "Neighbours: Pt has 12 Cu at 2.66 Å [cuboctahedron]. Cu has 4 Pt at 2.66 Å and 8 Cu at 2.66 Å [cuboctahedron]. The shortest Pt–Pt distance is 3.76 Å.", "Formation energy: −0.135 eV per atom, from fcc Pt (space group Fm-3m, ferromagnetic in BEEF-vdW, unlike the real metal) and fcc Cu (space group Fm-3m).", "Magnetism: no moments. No lower state came from starting with parallel spins.", "Band gap (BEEF-vdW): none, so it is a metal. The density of states at the Fermi level, averaged over about 0.1 eV, is 0.39 per eV per atom."]}, "run_times": {"this_calculation": ["VASP, BEEF-vdW single point, 3 runs (4 atoms, light settings): from 13 s (5×5×5 k-mesh, spin-polarised) to 21 s (500 k-points, spin-polarised) on 16 vCPUs, summing to 54 s.", "The learned potential PET-OMat, finite-difference Hessian to precondition DFT's relaxation, 2 runs (4 atoms): 7 to 8 s each on 4 vCPUs (AMD EPYC).", "VASP, BEEF-vdW relaxation, 2 runs (4 atoms, 3 steps): 36 s (500 k-points) and 74 s (2,048 k-points) on 16 vCPUs (Intel Xeon).", "VASP, BEEF-vdW single point with band energies (4 atoms, 864 k-points, bands at 85 k-points): 25 s on 16 vCPUs (Intel Xeon).", "Together these used 51 vCPU-minutes."]}}